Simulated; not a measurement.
{"formula": "La4RuPd2", "space_group": "C2/m", "property": "Bader charges", "method": {"name": "r²SCAN, with Bader's analysis of the density", "program": "our DFT code", "known_error": "In our tests on over 100 crystals, our DFT code's and VASP's mean charges of an element differed by 0.01 e in the median, and by about 0.3 e at most, in perchlorates, where our DFT code's match a calculation with all the electrons."}, "notes": ["A Bader charge is not an oxidation state: in a salt it's usually smaller, and in an alloy it also counts how the atoms share the space.", "Our own script averages the atoms' charges, and gives any maximum of the density on a bond between two like atoms of a non-metal or metalloid to those atoms.", "Electrons between the atoms, as in an electride, count as an atom's unless the density has a maximum there."], "values": {"mean_charges_e": {"La": 1.16, "Ru": -1.7, "Pd": -1.48}, "mean_basin_volumes_Å3": {"La": 26.8, "Ru": 29.3, "Pd": 30.6}}, "structure": {"cell": {"a": 13.731, "b": 4.068, "c": 8.754, "beta": 126.1}, "sites": [["La", "4i", 0.0689, 0, 0.3669], ["La", "4i", 0.3277, 0, 0.9125], ["Ru", "2a", 0, 0, 0], ["Pd", "4i", 0.3824, 0, 0.3161]], "relaxed_in": "r²SCAN", "starting_structure": "a calculated one from the Alexandria database"}, "ground_state": {"method": "r²SCAN", "program": "our DFT code", "energy_above_hull_meV_per_atom": 31, "magnetic_order": "none"}, "run_times": {"this_property": ["Our DFT code, r²SCAN single point with Bader charges (7 atoms, 480 k-points): 15 s on 16 vCPUs (AMD EPYC)."]}}